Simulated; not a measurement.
{"formula": "Sr3Rh4Bi4", "space_group": "I-43m", "property": "plasma frequency and Fermi velocity", "method": {"name": "r²SCAN+rVV10", "program": "The DFT code and BoltzTraP2 26.3.1", "known_error": "In our tests on 28 metals, its plasma frequencies missed the measured ones by 13% in the median and were mostly too high, most of all in the magnets Fe and FeSn, at 1.7 and 2.6 times the measured."}, "notes": ["BoltzTraP2 interpolated the bands from 35 irreducible k-points. The sums over the Fermi surface are at 300 K, without spin–orbit coupling. The plasma frequency is Drude's, unscreened. All electrons are taken to have one mean free path λ, which isn't calculated. Correlations that make electrons heavier are left out.", "These are the figures of the magnetic order that is given, and can change much with that order.", "The remaining notes are on the crystal's structure and ground state.", "The magnetic orders were compared without spin–orbit coupling, which is strong on Rh, and can change which is lowest.", "r²SCAN+rVV10 can give a metal moments that are too large, or that the real one lacks, and can choose the wrong order."], "values": {"plasma_frequency_eV": 1.83, "rms_fermi_velocity_1e5_m_per_s": 2.95, "resistivity_times_mean_free_path_1e-16_ohm_m2": 45.0, "spin_polarisation_of_current_percent": 97}, "structure": {"cell": {"a": 8.274}, "sites": [["Sr", "6b", 0, 0.5, 0.5], ["Rh", "8c", 0.1262, 0.1262, 0.1262], ["Bi", "8c", 0.3089, 0.3089, 0.3089]], "relaxed_in": "r²SCAN+rVV10", "starting_structure": "a calculated one from the Alexandria database"}, "ground_state": {"method": "r²SCAN+rVV10", "program": "dft", "energy_above_hull_meV_per_atom": 99, "magnetic_order": "ferromagnetic"}, "notes_on_the_results": {"notes": ["The mean plasma frequency is 1.82 eV for the majority spin and 0.24 eV for the minority spin, which add in squares. In these sums the two spins have 0.35 and 0.03 states per eV and atom, with root-mean-square velocities of 3.03 and 1.48 × 10⁵ m/s. With one relaxation time, the current's spin polarisation is 97%, in favour of the majority spin.", "The remaining notes are on the crystal's structure and ground state.", "Spin–orbit coupling takes the ground state's density of states at the Fermi level from 0.42 to 0.57 per eV per atom."]}, "run_times": {"this_property": ["r²SCAN+rVV10 single point with band energies, 3 runs (11 atoms, 8×8×8 k-mesh, spin-polarised): from 14 s (bands at 35 k-points) to 60 s (bands at 320 k-points) on 16 vCPUs, summing to 1.7 min.", "BoltzTraP2, band interpolation and Boltzmann transport, 2 runs (11 atoms): 4 s (14 bands, 20 irreducible k-points) and 4 s (15 bands, 35 irreducible k-points) on 4 vCPUs (AMD EPYC).", "Together these used 27 vCPU-minutes."]}}